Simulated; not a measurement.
{"series": "The residual resistivity of amorphous Ti–Al–C with Ti:Al about 2:3", "what_changes": "the share of C", "about": "These values are gathered from the members' own records, and the series may have further members that aren't given here. A pair of members is compared in the methods that have both. The methods disagree on it if two put it in opposite orders, each by more than any stated margin, and it's otherwise too close to tell if one is within that margin. Signs are counted likewise. A percentage is null where the mean size is within the margin. Agreement between methods doesn't show that they're right.", "quantities": [{"quantity": "the residual resistivity, in µΩ·cm", "methods_and_checks": ["The Kubo–Greenwood formula on plane-wave DFT in VASP, with our own extrapolation from an added scattering rate η to none, in three glasses of about 140 atoms that a learned potential quenched, with their atoms at rest after relaxations by a learned potential and then PBEsol. The cells' scatter leaves a value unsure by several per cent or more, in all the methods alike, so close members' order is unsure. We haven't tested the size of the glass's cell, or the speed of its quench. This method missed its lab check on glasses. r²SCAN (or PBEsol, for one with moments) was off by a factor of 1.5 on average, where our limit for passing is 1.35, against the measured resistivities of 14 amorphous alloys of transition metals with Si, Al or N. It was too low for 12 of them, and sevenfold too low for the richest in Si. It also put two of Ti with Si in the wrong order, among three pairs that differ only in composition. All were of two elements, only one had N, and none had Cu, Ru, Rh, Ir, B, C, O or two transition metals."], "members": [{"member": "10.0 at.% C", "note": "Up to 2 of a cell's light atoms ended within 1.6 Å of another, and so are bonded to each other.", "r²SCAN": 193.0, "PBEsol": 186.0, "LDA": 186.0}, {"member": "25.0 at.% C", "note": "Up to 10 of a cell's light atoms ended within 1.6 Å of another, and so are bonded to each other.", "r²SCAN": 186.0, "PBEsol": 179.0, "LDA": 179.0}], "agreement": {"margin": 10.0, "all methods": {"on_each_member's_sign": {"agree": 2, "disagree": 0}, "on_each_pair's_order": {"agree": 0, "disagree": 0, "too_close_to_tell": 1}}, "PBEsol against r²SCAN": {"on_each_member's_sign": {"agree": 2, "disagree": 0}, "on_each_pair's_order": {"agree": 0, "disagree": 0, "too_close_to_tell": 1}, "mean_difference": -7.0, "mean_absolute_difference_as_percent_of_the_mean_size": 3.7, "mean_absolute_difference_in_changes_between_members_as_percent_of_their_mean_size": null}, "LDA against r²SCAN": {"on_each_member's_sign": {"agree": 2, "disagree": 0}, "on_each_pair's_order": {"agree": 0, "disagree": 0, "too_close_to_tell": 1}, "mean_difference": -7.0, "mean_absolute_difference_as_percent_of_the_mean_size": 3.7, "mean_absolute_difference_in_changes_between_members_as_percent_of_their_mean_size": null}}}]}